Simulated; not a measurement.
{"formula": "Cs2RbPb2Cl7", "space_group": "I4/mmm", "property": "band gap", "method": {"name": "HSE06, without phonons or spin–orbit coupling, but for the values that name the coupling", "program": "dft", "known_error": "In our tests on ten halides of Tl or Pb, HSE06 without spin–orbit coupling missed the measured gap by 0.3 eV on average, either way."}, "notes": ["The change that spin–orbit coupling makes to the gap is from HSE06 made self-consistent with it.", "If this is a halide perovskite, its gap with the coupling is far too narrow: in our tests by 0.5 eV with germanium, and in static cubic cells by 1.1 to 2.1 with tin and 1.5 with lead.", "Coordinates of k are in the reciprocal axes of the conventional cell."], "structure": {"cell": {"a": 5.593, "c": 28.097}, "sites": [["Cs", "4e", 0, 0, 0.1791], ["Rb", "2a", 0, 0, 0], ["Pb", "4e", 0, 0, 0.3994], ["Cl", "2b", 0, 0, 0.5], ["Cl", "4e", 0, 0, 0.2988], ["Cl", "8g", 0, 0.5, 0.0926]], "relaxed_in": "r²SCAN+rVV10", "starting_structure": "a calculated one from the Alexandria database"}, "values": {"band_gap_eV": 3.17, "gap_type": "direct", "valence_top_at": "zone-boundary point k = (0.5, 0.5, 0)", "conduction_bottom_at": "zone-boundary point k = (0.5, 0.5, 0)", "least_direct_gap_eV": 3.17, "band_gap_with_spin_orbit_eV": 2.13, "least_direct_gap_with_spin_orbit_eV": 2.13}, "ground_state": {"method": "r²SCAN+rVV10", "program": "dft", "energy_above_hull_meV_per_atom": 49, "band_gap_eV": 2.79, "band_gap_with_spin_orbit_eV": 1.77, "magnetic_order": "none"}, "run_times": {"this_property": ["HSE06 single point with band energies, 2 runs (12 atoms): 13 s (25 k-points, bands at 2 k-points) and 15 s (9 k-points, bands at 1 k-point) on 16 vCPUs.", "HSE06+SOC single point with band energies (12 atoms, 9 k-points, bands at 1 k-point): 33 s on 16 vCPUs (Intel Xeon).", "Together these used 16 vCPU-minutes."]}}